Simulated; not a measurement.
{"formula": "CuAlS2", "space_group": "P-4m2", "property": "point defect", "of": {"defect": "interstitial H"}, "method": {"name": "DD-RSH-CAM supercell at one k-point, with the atoms held where r²SCAN left them after a search in PBEsol, and corrected for its size", "program": "VASP 6.6.1, with our DFT code for the band gap and the permittivities, and pydefect 0.10.1 for the correction", "known_error": "Hydrogen's levels were 0.13 eV from measured ones on average in eight semiconductors."}, "notes": ["Charges from +1 to −1 were calculated, in a supercell of 48 atoms whose images lie 9.9 Å apart. There, at one mean-value k-point, away from Γ, VASP relaxed eleven defect structures with PBEsol, and then, with r²SCAN, the best at each charge that the defect held. A relaxation stops, often at its first step in the second functional, once it is predicted to gain under 4 meV more in the first or 8 meV in the second, and that gain is counted. One that runs out of steps may have up to 50 meV left. The size correction (after Kumagai and Oba) uses a static permittivity of 7.7 to 8.2 by axis.", "Only its likeliest places were calculated, so a lower one may have been missed. Only the nearest neighbours are listed, so longer bonds may be left out.", "The remaining notes are on the crystal's structure and ground state.", "r²SCAN puts Cu's and Ag's filled d levels too high, so such a compound's gap is typically 0.6 to 1.1 eV too narrow, and can close."], "caution": "Some of these results are doubtful; see the notes after them.", "values": {"host_band_gap_eV": 3.51, "stable_charges": [1, -1], "transition_levels": [{"charges": "+1/-1", "above_valence_band_eV": 1.66, "below_conduction_band_eV": 1.84}]}, "structure": {"cell": {"a": 3.709, "c": 5.326}, "sites": [["Cu", "1a", 0, 0, 0], ["Al", "1c", 0.5, 0.5, 0.5], ["S", "2g", 0, 0.5, 0.2529]], "relaxed_in": "r²SCAN", "starting_structure": "a calculated one from the Open Quantum Materials Database"}, "ground_state": {"method": "r²SCAN", "program": "our DFT code", "energy_above_hull_meV_per_atom": 13, "magnetic_order": "none"}, "notes_on_the_results": {"notes": ["VASP then ran DD-RSH-CAM on four of the defect's structures and on the perfect cell, with the atoms held. Those are the states that were stable in r²SCAN or might become so, and the hybrid hasn't tested any other charge. The valence-band top is the perfect cell's highest level, moved by r²SCAN's step from its k-point to the true top, and the gap of 3.5 eV is DD-RSH-CAM's by our DFT code. DD-RSH-CAM's share of exact exchange falls from 100% at short range to 17% at long range, which is the inverse of the crystal's electronic permittivity, and is half way between at 0.4 Å. In our tests DD-RSH-CAM gives Cu₂O its measured gap, but makes those of CuCl, CuBr and CuI 0.5 to 0.8 eV too wide.", "As the Fermi level rises through the gap, the defect's charge goes from +1 to −1. (+1/−1) lies 1.66 eV above the valence-band top and 1.84 eV below the conduction-band bottom. It takes more than one electron at once (negative U), and there the charge 0 lies 0.29 eV higher.", "Counting from the valence-band top, the study from r²SCAN's energies, in HSE06's gap of 2.8 eV, has (+1/−1) at 1.10 eV. That puts (+1/−1) 1.65 eV below HSE06's conduction-band bottom.", "At a charge of +1, it has 1 S at 1.36 Å, and one Cu atom has moved 0.7 Å away from it. At a charge of −1, it has 2 Al at 1.71 Å.", "At a charge of 0, DD-RSH-CAM leaves a force of 1.0 eV/Å, net of any in the perfect cell, on an atom of a localised state that misses being stable by 0.29 eV, so that state might gain up to some tenths of an eV by relaxing.", "The remaining notes are on the crystal's structure and ground state.", "The crystal lies 13 meV per atom above another structure of this formula, a measured one (COD 9009930) in space group I-42d."]}, "run_times": {"this_property": ["Our DFT code, r²SCAN DFPT permittivity and Born charges with their ground state (4 atoms, 192 k-points, further k-points of its own for the field's response): 20 s on 4 vCPUs (AMD EPYC).", "Our DFT code, RPA@r²SCAN dielectric matrix at one q-point with its ground state (4 atoms, 8 k-points, 658 empty bands, 150 eV screening cutoff): 7 s on 4 vCPUs (AMD EPYC).", "Our DFT code, DD-RSH-CAM single point (4 atoms, 108 k-points): 7 s on 16 vCPUs (AMD EPYC).", "Our DFT code, DD-RSH-CAM's screened stand-in single point with band energies (4 atoms, 108 k-points, bands at 1 k-point): 15 s on 16 vCPUs (AMD EPYC).", "Our DFT code, r²SCAN single point (4 atoms, 108 k-points): 5 s on 4 vCPUs (AMD EPYC).", "Our DFT code, HSE06 single point with band energies (4 atoms, 108 k-points, bands at 1 k-point): 11 s on 16 vCPUs (AMD EPYC).", "Our DFT code, r²SCAN single point with band energies (4 atoms, 256 k-points, bands at 4 k-points): 6 s on 4 vCPUs (AMD EPYC).", "Our DFT code, r²SCAN DFPT Γ-point phonons, permittivity and Born charges with their ground state (4 atoms, 192 k-points, further k-points of its own for the field's response): 41 s on 4 vCPUs (AMD EPYC).", "pydefect, finite-size charge corrections, 18 runs: 2 to 3 s each on 4 vCPUs, summing to 37 s.", "Its runs, timed or not, include those on the perfect crystal, and the semilocal search for the defect's structures."]}}